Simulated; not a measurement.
{"material": "anatase TiO₂ with 2 Zn for Ti and 4 Ta for Ti in 12 formula units, in the lowest arrangement found, stress-free", "wanted": "its permittivity, soft modes and gap, as a capacitor's dielectric", "series": ["anatase TiO₂ with 2 M for Ti and 4 Ta for Ti in 12 formula units, in the lowest arrangement found, stress-free: M changes", "anatase TiO₂ with n times 1 Zn for Ti and 2 Ta for Ti, in the lowest arrangement found, stress-free: the share changes", "anatase TiO₂ with 2 Zn for Ti and 4 M for Ti in 12 formula units, in the lowest arrangement found, stress-free: M changes", "anatase TiO₂ with 2 Zn for Ti in 12 formula units, made neutral, in the lowest arrangement found, stress-free: what makes it neutral changes"], "method": "Plane-wave PAW DFT in VASP 6.6.1 (a patched build, r10), at 0 K and without spin, in a neutral periodic cell, Ti₆Zn₂Ta₄O₂₄. It has a cutoff of 600 eV, mostly the GW potentials, a correction for Pulay stress, and 16 k-points, moved a quarter of a step off Γ. The learned potential PET-MAD relaxed all 626 distinct arrangements of the added and missing atoms. It then searched for distortions from 222 shaken starts, and PBEsol relaxed its lowest 6 minima and went on from the lowest. The arrangements had two searches, of which the second and longer favoured symmetric ones, and replaced the first only if PBEsol put it 3 meV per formula unit lower. As the cell repeats, its added Zn and Ta atoms form endless sheets of sites under 4 Å apart. Each functional relaxed the atoms and the lattice itself, and went on downhill wherever a vibration at Γ was unstable, alone or with a strain, whose stiffness was taken from the learned potential. So only distortions with this cell's period were tried. Force constants are by central differences: along all 105 directions in PBEsol, and along the soft and polar ones (22 in r²SCAN+rVV10 and 23 in the LDA) in the others, with PBEsol's between the rest. Optical permittivities and Born charges are by perturbation theory, which VASP doesn't have for meta-GGAs. So each permittivity that is labelled r²SCAN+rVV10 has that functional's structure and forces, but PBEsol's optical part and Born charges on that structure. For fields of 1 MV/cm, the atoms are relaxed at fixed strain under the field's forces on their zero-field Born charges, with the symmetry that the field leaves. Gaps are on a finer mesh through Γ. A hybrid's is for the r²SCAN+rVV10 structure, as PBEsol's gap there plus the hybrid's change from it on a coarse mesh. The dielectric-dependent hybrid is PBE0 with its share of exact exchange set to 1 over PBEsol's mean optical permittivity there. In r²SCAN+rVV10 the force on an atom of Zn has a numerical ripple as it crosses the real-space grid. That was measured by sliding the whole crystal rigidly, at one k-point, and taken off the force constants, though some of it remains in the structure and in the values in a field. ", "definitions": "Permittivities are relative and at fixed strain, for one domain with classical ions at 0 K, and have no part from moving walls, hopping defects or carriers. a, b and c are the conventional axes of the ideal anatase structure, as this cell deforms them. Where it shears them, values along a, b and c are along the three perpendicular directions that lie nearest to them. A mean is a third of the trace. A numerical range is for every force constant being 0.1 eV/Å² stiffer or softer, and a permittivity is given as over a value where a direction that carries a dipole is too flat to resolve. The permittivity between two fields is the change in electric displacement over the change in field, each applied to the relaxed cell. An axis's soft mode is the lowest transverse vibration that gives at least a tenth of the ions' permittivity along it, or else the one that gives most. Where several give about a tenth, a slight change in the forces can change which that is. A negative frequency is an imaginary one. A polar distortion is one that allows a polarisation which the ions on their ideal sites wouldn't, and may be only a dopant's off-centring. Shifts are from the nearest ideal sites, less the anions' mean shift. Their polarisation has no part from the electrons, and includes that of the atoms that move around a dopant or vacancy, which isn't ferroelectricity. Space groups hold within 0.012 Å, and coordinations are Hoppe's effective ones. A cell's framework is the bonds of the cations on Ti's sites, up to 1.3 times each one's mean length. The cell counts as its phase while it keeps most of the ideal framework's bonds, gains few others, and keeps roughly its shape, so it may be tilted, distorted, or rebuilt around a dopant.", "known_errors": ["Against measurements, where the first method is judged by marks that were set beforehand. In these checks alone, a cell with any polar distortion counts as having a 1/ε of 0, since none of the measured crystals is ferroelectric.", "1/ε of rutile, anatase, SnO₂ and GeO₂ at room temperature, in r²SCAN+rVV10, PBEsol and the LDA: 7 values are off by a mean 27%, 31% and 21%, or with signs −23%, −31% and −19% (mark 20%). That misses.", "1/ε of rutile, titanates and BaZrO₃ under 50 K, in r²SCAN+rVV10, PBEsol and the LDA: 6 values are off by a mean 32%, 49% and 31%, or with signs −27%, −49% and −2.7% (mark 20%). That misses.", "1/ε between undoped oxides or their axes, in r²SCAN+rVV10, PBEsol and the LDA: 20 changes are off by 23%, 24% and 26% of their mean size (mark 50%); the sign is right in 20, 20 and 20 of 20 (mark 80%). That passes. Scored again afterwards, with each polar cell's own permittivity: 20 changes are off by 24%, 26% and 26% of their mean size; the sign is right in 20, 19 and 20 of 20.", "1/ε with doping or alloying, in rutile, perovskites and MgO, where Al in rutile has only a sign, in r²SCAN+rVV10, PBEsol and the LDA: 7 changes are off by 132%, 122% and 136% of their mean size (mark 50%); the sign is right in 8, 5 and 7 of 10 (mark 80%). That misses. Scored again afterwards, with each polar cell's own permittivity: 7 changes are off by 62%, 72% and 63% of their mean size; the sign is right in 8, 6 and 7 of 10.", "SrTiO₃'s permittivity between ±1 MV/cm at room temperature, from a fit that is probably extrapolated, and which of two directions in rutile a field lowers more, in r²SCAN+rVV10, PBEsol and the LDA: 1 value is off by 39%, 54% and 17%, or with signs 39%, 54% and 17% (mark 30%); the sign is right in 1, 1 and 1 of 1 (mark 100%). That misses.", "Undoped oxides' soft modes at room temperature, in r²SCAN+rVV10, PBEsol and the LDA: 11 values are off by a mean 17%, 27% and 15%, or with signs −14%, −27% and −9% (mark 15%). That misses.", "Undoped oxides' lattice constants at room temperature, in r²SCAN+rVV10, PBEsol and the LDA: 12 values are off by a mean 0.2%, 0.3% and 1.2%, or with signs −0.2%, −0.3% and −1.2% (mark 0.5%). That passes.", "Undoped oxides' optical permittivity, which for the first method is PBEsol's on its structure, in r²SCAN+rVV10, PBEsol and the LDA: 7 values are off by a mean 15%, 16% and 15%, or with signs 15%, 16% and 15% (mark 10%). That misses.", "Undoped oxides' gaps, mostly optical ones, in HSE06, the dielectric-dependent hybrid, r²SCAN+rVV10, PBEsol and the LDA: 18 values are off by a mean 8%, 6%, 29%, 42% and 40%, or with signs −2.6%, 3.0%, −29%, −42% and −40% (mark 10%); 11 changes are off by 38%, 20%, 38%, 48% and 43% of their mean size (mark 50%); the sign is right in 10, 11, 10, 9 and 10 of 11 (mark 80%). That passes.", "A ferroelectric cell's permittivity is that of one frozen domain. So a dopant or strain that makes it more polar can lower it here, and yet raise it at room temperature, by bringing the Curie point nearer. No such permittivity has a check against measurements.", "A finer k-mesh moved a soft mode's force constant by up to 0.1 eV/Å² in rutile, anatase and SrTiO₃, which is about 3% of a permittivity of 100, and 30% of one of 1,000. Equivalent axes can differ by as much. Four cases were repeated whole on finer meshes, which moved their gaps by under 1%.", "In the first 63 repeats in Quantum ESPRESSO, with other potentials, PBEsol's 1/ε differed by a median 3%. Soft crystals differed more: KTaO₃'s permittivity was about 330 here and 2,500 there, and BaO's 109 and 75.", "A doped cell is one arrangement, and not an average over them. So the arrangement, and the cell's shape, can decide the sign of a change, and of a trend with the share.", "The learned potential slightly favours polar forms. Of the first 135 cells that were searched again from another seed, two ended lower, by 1 and 4 meV per formula unit. "], "static_permittivity_along_a_b_c": {"r²SCAN+rVV10": [42.3, 37.1, 21.6], "PBEsol": [44.6, 38.6, 23.2], "LDA": [37.1, 33.4, 21.9]}, "mean_static_permittivity": {"r²SCAN+rVV10": 33.7, "PBEsol": 35.5, "LDA": 30.8}, "optical_permittivity_along_a_b_c": {"PBEsol on the r²SCAN+rVV10 structure": [5.9, 5.91, 5.39], "PBEsol": [5.89, 5.89, 5.39], "LDA": [5.93, 5.94, 5.41]}, "along a (the most polarisable axis in PBEsol)": {"static_permittivity's_numerical_range": {"r²SCAN+rVV10": [41.7, 42.9], "PBEsol": [43.9, 45.3], "LDA": [36.7, 37.6]}, "permittivity_between_fields_of_±1_MV_per_cm": {"r²SCAN+rVV10": 42.0, "PBEsol": 44.4, "LDA": 37.0}, "polarisation_gained_in_each_field_uC_per_cm2": {"r²SCAN+rVV10": [3.63, 3.63], "PBEsol": [3.84, 3.84], "LDA": [3.19, 3.19]}, "energy_stored_in_each_field_J_per_cm3": {"r²SCAN+rVV10": [1.81, 1.81], "PBEsol": [1.91, 1.91], "LDA": [1.59, 1.59]}}, "soft_mode_along_a_b_c_per_cm": {"r²SCAN+rVV10": [116, 236, 338], "PBEsol": [112, 228, 207], "LDA": [243, 238, 213]}, "its_share_of_the_ions'_permittivity": {"r²SCAN+rVV10": [0.1, 0.38, 0.18], "PBEsol": [0.12, 0.3, 0.12], "LDA": [0.46, 0.42, 0.12]}, "the_cell's_lowest_and_highest_optical_vibration_per_cm": {"PBEsol": [70, 869]}, "gap_eV": {"r²SCAN+rVV10": 2.97, "PBEsol": 2.57, "LDA": 2.51, "HSE06": 4.24, "dielectric-dependent hybrid": 4.25}, "dielectric-dependent_hybrid's_share_of_exact_exchange": 0.174, "space_group": {"r²SCAN+rVV10": "P-1", "PBEsol": "P-1", "LDA": "P-1"}, "a_b_c_A": {"r²SCAN+rVV10": [3.81, 3.811, 9.902], "PBEsol": [3.804, 3.804, 9.968], "LDA": [3.773, 3.774, 9.887]}, "angles_deg": {"r²SCAN+rVV10": [90.1, 89.9, 90.0], "PBEsol": [90.1, 89.9, 90.0], "LDA": [90.1, 89.8, 90.0]}, "volume_per_formula_unit_A3": {"r²SCAN+rVV10": 35.95, "PBEsol": 36.06, "LDA": 35.2}, "mean_polar_shift_of_Ti_along_a_b_c_A": {"r²SCAN+rVV10": [0.0, 0.0, 0.0], "PBEsol": [0.0, 0.0, 0.0], "LDA": [0.0, 0.0, 0.0]}, "what_explains_them_in_r²SCAN+rVV10": {"by_element": {"Zn": {"mean_bond_A": 2.053, "shortest_bond_A": 2.001, "coordination": 5.6, "largest_shift_A": 0.02, "mean_PBEsol_born_charge_along_a_b_c_e": [2.66, 2.75, 2.85]}, "Ta": {"mean_bond_A": 1.971, "shortest_bond_A": 1.917, "coordination": 5.9, "largest_shift_A": 0.09, "mean_PBEsol_born_charge_along_a_b_c_e": [6.67, 7.32, 6.32]}, "Ti": {"mean_bond_A": 1.951, "shortest_bond_A": 1.873, "coordination": 5.9, "largest_shift_A": 0.07, "mean_PBEsol_born_charge_along_a_b_c_e": [6.57, 6.08, 5.35]}, "O": {"largest_shift_A": 0.17, "mean_PBEsol_born_charge_along_a_b_c_e": [-2.98, -2.97, -2.63]}}, "framework's_bonds": {"ideal": 72, "lost": 0, "new": 0}, "valence_edge": {"over_the_mean_potential_at_the_oxygen_cores_eV": 122.32, "elements'_shares": {"O": 0.75, "Zn": 0.19}}, "conduction_edge": {"over_the_mean_potential_at_the_oxygen_cores_eV": 125.29, "elements'_shares": {"Ti": 0.8, "Ta": 0.11, "O": 0.08}}}, "changes": {"from": "anatase TiO₂, stress-free", "1000 over the mean static permittivity": {"r²SCAN+rVV10": 8.7, "PBEsol": 8.9, "LDA": 10.0, "methods_agree_on_the_sign": "yes"}, "the permittivity between fields of ±1 MV/cm along the most polarisable axis": {"r²SCAN+rVV10": -15.3, "PBEsol": -18.2, "LDA": -16.1, "methods_agree_on_the_sign": "yes"}, "the gap, in eV": {"r²SCAN+rVV10": 0.42, "PBEsol": 0.43, "LDA": 0.4, "HSE06": 0.55, "dielectric-dependent hybrid": 0.75, "methods_agree_on_the_sign": "yes"}}, "r²SCAN+rVV10_structure": {"cell_A": [[7.62, 0.001, 0.008], [1.911, 5.713, 4.948], [1.909, -5.721, 4.958]], "fractional_positions": {"Zn": "0.9981 0.3326 0.6680; 0.3769 0.7507 0.7487", "Ta": "0.9999 0.0100 0.0057; 0.5006 0.3338 0.6659; 0.3751 0.0734 0.4110; 0.8744 0.7496 0.7508", "Ti": "0.0008 0.6614 0.3328; 0.4953 0.0011 0.9976; 0.5025 0.6580 0.3310; 0.3742 0.4220 0.0839; 0.8797 0.0823 0.4190; 0.8725 0.4253 0.0856", "O": "0.1105 0.1112 0.4406; 0.1022 0.4589 0.1352; 0.3981 0.5297 0.8723; 0.2805 0.2738 0.6178; 0.4750 0.2101 0.8808; 0.6060 0.1178 0.4598; 0.4050 0.2055 0.2027; 0.4029 0.8611 0.5236; 0.2728 0.6244 0.2815; 0.2645 0.9721 0.9760; 0.4840 0.5257 0.5246; 0.6027 0.4614 0.1264; 0.0945 0.8095 0.7988; 0.4871 0.8732 0.2022; 0.8910 0.5576 0.8921; 0.7713 0.2755 0.6189; 0.9721 0.2222 0.8931; 0.8879 0.2101 0.2145; 0.9000 0.8733 0.5358; 0.7723 0.6219 0.2903; 0.7690 0.9655 0.9569; 0.9769 0.5536 0.5443; 0.6037 0.8078 0.7977; 0.9700 0.8778 0.2140"}}, "run_times": ["a search with the learned potential PET-MAD (36 atoms): 239 s on 16 vCPUs (AMD EPYC).", "a search with the learned potential PET-MAD (36 atoms): 347 s on 32 vCPUs (Intel Xeon).", "PBEsol relaxation in VASP, 7 runs (36 atoms): 476 to 925 s each on 32 vCPUs (AMD EPYC, Intel Xeon).", "PBEsol forces on displaced atoms in VASP, 12 runs (36 atoms): 1,501 to 2,476 s each on 32 vCPUs (AMD EPYC).", "r²SCAN+rVV10 relaxation in VASP (36 atoms): 2,191 s on 32 vCPUs (AMD EPYC).", "PBEsol permittivity and Born charges by perturbation theory in VASP, 2 runs (36 atoms): 3,151 to 3,615 s each on 32 vCPUs (AMD EPYC, Intel Xeon).", "r²SCAN+rVV10 forces on displaced atoms in VASP, 9 runs (36 atoms): 616 to 1,784 s each on 32 vCPUs (AMD EPYC, Intel Xeon).", "r²SCAN+rVV10 forces on a crystal that slides across the grid in VASP, 2 runs (36 atoms): 1,018 to 1,430 s each on 16 vCPUs (Intel Xeon).", "r²SCAN+rVV10 relaxation under constant forces in VASP (36 atoms): 1,145 s on 32 vCPUs (AMD EPYC).", "r²SCAN+rVV10 levels on a fine mesh in VASP (36 atoms): 772 s on 32 vCPUs (Intel Xeon).", "PBEsol relaxation under constant forces in VASP (36 atoms): 550 s on 32 vCPUs (AMD EPYC).", "PBEsol levels on a fine mesh in VASP, 2 runs (36 atoms): 594 to 676 s each on 32 vCPUs (AMD EPYC).", "LDA relaxation in VASP (36 atoms): 483 s on 32 vCPUs (Intel Xeon).", "LDA forces on displaced atoms in VASP, 6 runs (36 atoms): 339 to 1,307 s each on 32 vCPUs (AMD EPYC, Intel Xeon).", "LDA permittivity and Born charges by perturbation theory in VASP (36 atoms): 3,649 s on 32 vCPUs (Intel Xeon).", "LDA relaxation under constant forces in VASP (36 atoms): 382 s on 32 vCPUs (AMD EPYC).", "LDA levels on a fine mesh in VASP (36 atoms): 435 s on 32 vCPUs (Intel Xeon).", "HSE06 single point in VASP (36 atoms): 1,511 s on 32 vCPUs (AMD EPYC).", "dielectric-dependent hybrid single point in VASP (36 atoms): 958 s on 32 vCPUs (Intel Xeon)."]}